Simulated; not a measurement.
{"series": "Responses to fields and strains: Hf0.5Zr0.5O2 with 2 Si on cation sites and n uncompensated anion vacancies, in a cell of 32 formula units, stress-free", "what_changes": "the number n", "about": "These values are gathered from the members' own records, and the series may have further members that aren't given here. A pair of members is compared in the methods that have both. The methods disagree on it if two put it in opposite orders, each by more than any stated margin, and it's otherwise too close to tell if one is within that margin. Signs are counted likewise. A percentage is null where the mean size is within the margin. Agreement between methods doesn't show that they're right.", "quantities": [{"quantity": "the polar phase's mean static permittivity", "methods_and_checks": ["DFT, for one domain at 0 K, from structures that the learned potential PET-MAD proposed. Each functional has its own relaxations. Against measurements, the static permittivity of stress-free cells in r²SCAN+rVV10 had errors of −31 to +145% (8 values) in HfO2 and its alloys and −11 to +27% (6 values) in ZrO2 and its alloys."], "members": [{"member": "n = 0 (Hf15Zr15Si2O64)", "note": "In HSE06 the polar cell lies 25% of the way from the pure phase to the tetragonal phase, so its piezoelectric constants can be far from an undistorted one's. In HSE06 the polar cell would deform if it were wholly free, so its permittivity is only that of a held cell.", "r²SCAN+rVV10": 25.0, "r²SCAN": 26.2, "PBEsol": 26.3, "LDA": 25.1}, {"member": "n = 1 (Hf15Zr15Si2O63)", "note": "In r²SCAN and HSE06 the polar cell lies 26 to 27% of the way from the pure phase to the tetragonal phase, so its piezoelectric constants can be far from an undistorted one's.", "r²SCAN+rVV10": 25.7, "r²SCAN": 26.8, "PBEsol": 27.2, "LDA": 25.8, "HSE06": 26.0}, {"member": "n = 2 (Hf15Zr15Si2O62)", "note": "In r²SCAN+rVV10, r²SCAN, PBEsol and HSE06 the polar cell lies 25 to 29% of the way from the pure phase to the tetragonal phase, so its piezoelectric constants can be far from an undistorted one's.", "r²SCAN+rVV10": 26.2, "r²SCAN": 27.2, "PBEsol": 27.9, "LDA": 26.5, "HSE06": 26.5}]}, {"quantity": "the polar phase's e33, in C/m²", "methods_and_checks": ["DFT, for one domain at 0 K, from structures that the learned potential PET-MAD proposed. Each functional has its own relaxations. Signs are for an axis along the polarisation, as counted from the fluorite structure. This quantity wasn't checked against measurements in HfO2 or ZrO2."], "members": [{"member": "n = 0 (Hf15Zr15Si2O64)", "note": "In HSE06 the polar cell lies 25% of the way from the pure phase to the tetragonal phase, so its piezoelectric constants can be far from an undistorted one's. In HSE06 the polar cell would deform if it were wholly free.", "r²SCAN+rVV10": -1.78, "r²SCAN": -1.98, "PBEsol": -1.71, "LDA": -1.65}, {"member": "n = 1 (Hf15Zr15Si2O63)", "note": "In r²SCAN and HSE06 the polar cell lies 26 to 27% of the way from the pure phase to the tetragonal phase, so its piezoelectric constants can be far from an undistorted one's.", "r²SCAN+rVV10": -1.51, "r²SCAN": -1.66, "PBEsol": -1.47, "LDA": -1.43, "HSE06": -1.86}, {"member": "n = 2 (Hf15Zr15Si2O62)", "note": "In r²SCAN+rVV10, r²SCAN, PBEsol and HSE06 the polar cell lies 25 to 29% of the way from the pure phase to the tetragonal phase, so its piezoelectric constants can be far from an undistorted one's.", "r²SCAN+rVV10": -1.47, "r²SCAN": -1.7, "PBEsol": -1.39, "LDA": -1.25, "HSE06": -2.04}], "agreement": {"margin": 0.015, "all methods": {"on_each_member's_sign": {"agree": 3, "disagree": 0}, "on_each_pair's_order": {"agree": 2, "disagree": 1}}, "r²SCAN against r²SCAN+rVV10": {"on_each_member's_sign": {"agree": 3, "disagree": 0}, "on_each_pair's_order": {"agree": 2, "disagree": 1}, "mean_difference": -0.193, "mean_absolute_difference_as_percent_of_the_mean_size": 12.2, "mean_absolute_difference_in_changes_between_members_as_percent_of_their_mean_size": 25.8}, "PBEsol against r²SCAN+rVV10": {"on_each_member's_sign": {"agree": 3, "disagree": 0}, "on_each_pair's_order": {"agree": 3, "disagree": 0}, "mean_difference": 0.0633, "mean_absolute_difference_as_percent_of_the_mean_size": 4.0, "mean_absolute_difference_in_changes_between_members_as_percent_of_their_mean_size": 12.9}, "LDA against r²SCAN+rVV10": {"on_each_member's_sign": {"agree": 3, "disagree": 0}, "on_each_pair's_order": {"agree": 3, "disagree": 0}, "mean_difference": 0.143, "mean_absolute_difference_as_percent_of_the_mean_size": 9.0, "mean_absolute_difference_in_changes_between_members_as_percent_of_their_mean_size": 45.2}, "HSE06 against r²SCAN+rVV10": {"on_each_member's_sign": {"agree": 2, "disagree": 0}, "on_each_pair's_order": {"agree": 0, "disagree": 1}, "mean_difference": -0.46, "mean_absolute_difference_as_percent_of_the_mean_size": 30.9, "mean_absolute_difference_in_changes_between_members_as_percent_of_their_mean_size": 550.0}}}, {"quantity": "the polar phase's d33 with its plane clamped, in pm/V", "methods_and_checks": ["DFT, for one domain at 0 K, from structures that the learned potential PET-MAD proposed. Each functional has its own relaxations. Signs are for an axis along the polarisation, as counted from the fluorite structure. This quantity wasn't checked against measurements in HfO2 or ZrO2."], "members": [{"member": "n = 0 (Hf15Zr15Si2O64)", "note": "In HSE06 the polar cell lies 25% of the way from the pure phase to the tetragonal phase, so its piezoelectric constants can be far from an undistorted one's. In HSE06 the polar cell would deform if it were wholly free. The polar phase's softest strain has a modulus of 27 GPa in r²SCAN+rVV10, 1 GPa in r²SCAN, 25 GPa in PBEsol and 20 GPa in LDA, so the constants d that involve it are uncertain.", "r²SCAN+rVV10": -4.98, "r²SCAN": -13.04, "PBEsol": -4.88, "LDA": -4.17}, {"member": "n = 1 (Hf15Zr15Si2O63)", "note": "In r²SCAN and HSE06 the polar cell lies 26 to 27% of the way from the pure phase to the tetragonal phase, so its piezoelectric constants can be far from an undistorted one's. The polar phase's softest strain has a modulus of 33 GPa in r²SCAN+rVV10, 18 GPa in r²SCAN, 30 GPa in PBEsol, 41 GPa in LDA and 5 GPa in HSE06, so the constants d that involve it are uncertain.", "r²SCAN+rVV10": -4.74, "r²SCAN": -6.71, "PBEsol": -5.02, "LDA": -4.25, "HSE06": -15.24}, {"member": "n = 2 (Hf15Zr15Si2O62)", "note": "In r²SCAN+rVV10, r²SCAN, PBEsol and HSE06 the polar cell lies 25 to 29% of the way from the pure phase to the tetragonal phase, so its piezoelectric constants can be far from an undistorted one's. The polar phase's softest strain has a modulus of 37 GPa in r²SCAN+rVV10, 22 GPa in r²SCAN, 34 GPa in PBEsol, 46 GPa in LDA and 9 GPa in HSE06, so the constants d that involve it are uncertain.", "r²SCAN+rVV10": -4.92, "r²SCAN": -7.71, "PBEsol": -5.05, "LDA": -3.66, "HSE06": -17.94}], "agreement": {"margin": 0.05, "all methods": {"on_each_member's_sign": {"agree": 3, "disagree": 0}, "on_each_pair's_order": {"agree": 0, "disagree": 3}}, "r²SCAN against r²SCAN+rVV10": {"on_each_member's_sign": {"agree": 3, "disagree": 0}, "on_each_pair's_order": {"agree": 3, "disagree": 0}, "mean_difference": -4.27, "mean_absolute_difference_as_percent_of_the_mean_size": 87.6, "mean_absolute_difference_in_changes_between_members_as_percent_of_their_mean_size": 2537.5}, "PBEsol against r²SCAN+rVV10": {"on_each_member's_sign": {"agree": 3, "disagree": 0}, "on_each_pair's_order": {"agree": 0, "disagree": 2, "too_close_to_tell": 1}, "mean_difference": -0.103, "mean_absolute_difference_as_percent_of_the_mean_size": 3.5, "mean_absolute_difference_in_changes_between_members_as_percent_of_their_mean_size": 158.3}, "LDA against r²SCAN+rVV10": {"on_each_member's_sign": {"agree": 3, "disagree": 0}, "on_each_pair's_order": {"agree": 1, "disagree": 2}, "mean_difference": 0.853, "mean_absolute_difference_as_percent_of_the_mean_size": 17.5, "mean_absolute_difference_in_changes_between_members_as_percent_of_their_mean_size": 320.8}, "HSE06 against r²SCAN+rVV10": {"on_each_member's_sign": {"agree": 2, "disagree": 0}, "on_each_pair's_order": {"agree": 1, "disagree": 0}, "mean_difference": -11.8, "mean_absolute_difference_as_percent_of_the_mean_size": 243.5, "mean_absolute_difference_in_changes_between_members_as_percent_of_their_mean_size": 1400.0}}}, {"quantity": "the tetragonal phase's mean static permittivity", "methods_and_checks": ["DFT, for one domain at 0 K, from structures that the learned potential PET-MAD proposed. Each functional has its own relaxations. Against measurements, the static permittivity of stress-free cells in r²SCAN+rVV10 had errors of −31 to +145% (8 values) in HfO2 and its alloys and −11 to +27% (6 values) in ZrO2 and its alloys."], "members": [{"member": "n = 0 (Hf15Zr15Si2O64)", "note": "In every method the tetragonal cell has distorted with the cell's own period, and only 60 to 77% of the Hf and Zr that could have eight bonds keep them. That can halve its permittivity. In r²SCAN+rVV10 the tetragonal cell would deform if it were wholly free, so its permittivity is only that of a held cell. The other methods weren't tested for that.", "PBEsol": 121.0, "LDA": 58.8, "HSE06": 60.8}, {"member": "n = 1 (Hf15Zr15Si2O63)", "note": "In every method the tetragonal cell has distorted with the cell's own period, and only 65 to 69% of the Hf and Zr that could have eight bonds keep them. That can halve its permittivity. In r²SCAN+rVV10 the tetragonal cell would deform if it were wholly free, so its permittivity is only that of a held cell. The other methods weren't tested for that.", "PBEsol": 61.7, "LDA": 48.6, "HSE06": 45.0}, {"member": "n = 2 (Hf15Zr15Si2O62)", "note": "In r²SCAN+rVV10, r²SCAN, PBEsol and HSE06 the tetragonal cell has distorted with the cell's own period, and only 44 to 58% of the Hf and Zr that could have eight bonds keep them. That can halve its permittivity. The other methods are in a less distorted form.", "r²SCAN+rVV10": 33.5, "r²SCAN": 32.1, "PBEsol": 36.0, "LDA": 35.4, "HSE06": 30.2}]}, {"quantity": "the monoclinic phase's mean static permittivity", "methods_and_checks": ["DFT, for one domain at 0 K, from structures that the learned potential PET-MAD proposed. Each functional has its own relaxations. Against measurements, the static permittivity of stress-free cells in r²SCAN+rVV10 had errors of −31 to +145% (8 values) in HfO2 and its alloys and −11 to +27% (6 values) in ZrO2 and its alloys."], "members": [{"member": "n = 0 (Hf15Zr15Si2O64)", "r²SCAN+rVV10": 17.9, "r²SCAN": 18.2, "PBEsol": 18.8, "LDA": 18.2, "HSE06": 17.7}, {"member": "n = 1 (Hf15Zr15Si2O63)", "r²SCAN+rVV10": 18.4, "r²SCAN": 18.8, "PBEsol": 19.3, "LDA": 18.7, "HSE06": 18.2}, {"member": "n = 2 (Hf15Zr15Si2O62)", "r²SCAN+rVV10": 19.1, "r²SCAN": 19.5, "PBEsol": 20.0, "LDA": 19.3, "HSE06": 19.0}], "agreement": {"margin": 0.2, "all methods": {"on_each_member's_sign": {"agree": 3, "disagree": 0}, "on_each_pair's_order": {"agree": 3, "disagree": 0}}, "r²SCAN against r²SCAN+rVV10": {"on_each_member's_sign": {"agree": 3, "disagree": 0}, "on_each_pair's_order": {"agree": 3, "disagree": 0}, "mean_difference": 0.367, "mean_absolute_difference_as_percent_of_the_mean_size": 2.0, "mean_absolute_difference_in_changes_between_members_as_percent_of_their_mean_size": 8.3}, "PBEsol against r²SCAN+rVV10": {"on_each_member's_sign": {"agree": 3, "disagree": 0}, "on_each_pair's_order": {"agree": 3, "disagree": 0}, "mean_difference": 0.9, "mean_absolute_difference_as_percent_of_the_mean_size": 4.9, "mean_absolute_difference_in_changes_between_members_as_percent_of_their_mean_size": 0.0}, "LDA against r²SCAN+rVV10": {"on_each_member's_sign": {"agree": 3, "disagree": 0}, "on_each_pair's_order": {"agree": 3, "disagree": 0}, "mean_difference": 0.267, "mean_absolute_difference_as_percent_of_the_mean_size": 1.4, "mean_absolute_difference_in_changes_between_members_as_percent_of_their_mean_size": 8.3}, "HSE06 against r²SCAN+rVV10": {"on_each_member's_sign": {"agree": 3, "disagree": 0}, "on_each_pair's_order": {"agree": 3, "disagree": 0}, "mean_difference": -0.167, "mean_absolute_difference_as_percent_of_the_mean_size": 0.9, "mean_absolute_difference_in_changes_between_members_as_percent_of_their_mean_size": 8.3}}}]}